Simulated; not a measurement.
{"series": "H₂O splitting across the bonds of borosilicate glass with four B to 15 Si", "what_changes": "the bond", "about": "These values are gathered from the members' own records, and the series may have further members that aren't given here. A pair of members is compared in the methods that have both. The methods disagree on it if two put it in opposite orders, each by more than any stated margin, and it's otherwise too close to tell if one is within that margin. Signs are counted likewise. A percentage is null where the mean size is within the margin. Agreement between methods doesn't show that they're right.", "quantities": [{"quantity": "the lowest top over the free gas, in eV", "methods_and_checks": ["Plane-wave PAW DFT in VASP 6.6.1, at Γ, in periodic amorphous cells with no surface, which a learned potential quenched or annealed and DFT relaxed. The learned potential PET-MAD searched the bonds, and r²SCAN+rVV10 repeated a few. The other methods are single points at its structures. A molecule H–Y splits across a bond M–X, to give M–Y and X–H. It reacts, with no second one to help it, and energies have no zero-point term. A top is a path's highest saddle, and its barrier counts from the lowest minimum found before it, inside the film. A lowest value is among the few bonds that DFT repeated, and a typical one is a mean over about three near the potential's median. Energies over the free gas include the strain of making room in a cell of fixed volume, which a surface would spare, and which can outweigh the bonds' own energies in a dense film or for a large molecule. At a metal, Y usually ends among several cations, of which M is only one and needn't be the nearest, so a film's different bonds can give much the same products. In a silicate X may have no second Si, so that the reaction there cuts no bridge between two Si. These reactions missed our thin check against measurements: the lowest energies of reaction were about 1.1 eV (530%) too low, the measured ones lay between our lowest and typical ones, and one of three orders was wrong. In small molecules all four functionals put such tops about 0.2 eV (15%) under CCSD(T)'s, so their agreement doesn't bound the error. A typical value is also unsure by about 0.2 eV (11 to 27%), from the choice of bonds. In films with a metal, a harder search moved values by up to 0.4 eV (about half their size), and a large molecule's typical ones by far more."], "members": [{"member": "B–O", "r²SCAN+rVV10": 0.25, "r²SCAN": 0.44, "rev-vdW-DF2": 0.3, "PBE0-D3(BJ)": 0.35}, {"member": "Si–O", "r²SCAN+rVV10": 0.34, "r²SCAN": 0.55, "rev-vdW-DF2": 0.42, "PBE0-D3(BJ)": 0.46}], "agreement": {"margin": 0.1, "all methods": {"on_each_member's_sign": {"agree": 2, "disagree": 0}, "on_each_pair's_order": {"agree": 0, "disagree": 0, "too_close_to_tell": 1}}, "r²SCAN against r²SCAN+rVV10": {"on_each_member's_sign": {"agree": 2, "disagree": 0}, "on_each_pair's_order": {"agree": 0, "disagree": 0, "too_close_to_tell": 1}, "mean_difference": 0.2, "mean_absolute_difference_as_percent_of_the_mean_size": 67.8, "mean_absolute_difference_in_changes_between_members_as_percent_of_their_mean_size": null}, "rev-vdW-DF2 against r²SCAN+rVV10": {"on_each_member's_sign": {"agree": 2, "disagree": 0}, "on_each_pair's_order": {"agree": 0, "disagree": 0, "too_close_to_tell": 1}, "mean_difference": 0.065, "mean_absolute_difference_as_percent_of_the_mean_size": 22.0, "mean_absolute_difference_in_changes_between_members_as_percent_of_their_mean_size": null}, "PBE0-D3(BJ) against r²SCAN+rVV10": {"on_each_member's_sign": {"agree": 2, "disagree": 0}, "on_each_pair's_order": {"agree": 0, "disagree": 0, "too_close_to_tell": 1}, "mean_difference": 0.11, "mean_absolute_difference_as_percent_of_the_mean_size": 37.3, "mean_absolute_difference_in_changes_between_members_as_percent_of_their_mean_size": null}}}, {"quantity": "the barrier at the bond with the lowest top, in eV", "methods_and_checks": ["Plane-wave PAW DFT in VASP 6.6.1, at Γ, in periodic amorphous cells with no surface, which a learned potential quenched or annealed and DFT relaxed. The learned potential PET-MAD searched the bonds, and r²SCAN+rVV10 repeated a few. The other methods are single points at its structures. A molecule H–Y splits across a bond M–X, to give M–Y and X–H. It reacts, with no second one to help it, and energies have no zero-point term. A top is a path's highest saddle, and its barrier counts from the lowest minimum found before it, inside the film. A lowest value is among the few bonds that DFT repeated, and a typical one is a mean over about three near the potential's median. Energies over the free gas include the strain of making room in a cell of fixed volume, which a surface would spare, and which can outweigh the bonds' own energies in a dense film or for a large molecule. At a metal, Y usually ends among several cations, of which M is only one and needn't be the nearest, so a film's different bonds can give much the same products. In a silicate X may have no second Si, so that the reaction there cuts no bridge between two Si. These reactions missed our thin check against measurements: the lowest energies of reaction were about 1.1 eV (530%) too low, the measured ones lay between our lowest and typical ones, and one of three orders was wrong. In small molecules all four functionals put such tops about 0.2 eV (15%) under CCSD(T)'s, so their agreement doesn't bound the error. A typical value is also unsure by about 0.2 eV (11 to 27%), from the choice of bonds. In films with a metal, a harder search moved values by up to 0.4 eV (about half their size), and a large molecule's typical ones by far more."], "members": [{"member": "B–O", "r²SCAN+rVV10": 0.83, "r²SCAN": 0.83, "rev-vdW-DF2": 0.77, "PBE0-D3(BJ)": 0.84}, {"member": "Si–O", "r²SCAN+rVV10": 0.57, "r²SCAN": 0.56, "rev-vdW-DF2": 0.5, "PBE0-D3(BJ)": 0.55}], "agreement": {"margin": 0.1, "all methods": {"on_each_member's_sign": {"agree": 2, "disagree": 0}, "on_each_pair's_order": {"agree": 1, "disagree": 0}}, "r²SCAN against r²SCAN+rVV10": {"on_each_member's_sign": {"agree": 2, "disagree": 0}, "on_each_pair's_order": {"agree": 1, "disagree": 0}, "mean_difference": -0.005, "mean_absolute_difference_as_percent_of_the_mean_size": 0.7, "mean_absolute_difference_in_changes_between_members_as_percent_of_their_mean_size": 3.8}, "rev-vdW-DF2 against r²SCAN+rVV10": {"on_each_member's_sign": {"agree": 2, "disagree": 0}, "on_each_pair's_order": {"agree": 1, "disagree": 0}, "mean_difference": -0.065, "mean_absolute_difference_as_percent_of_the_mean_size": 9.3, "mean_absolute_difference_in_changes_between_members_as_percent_of_their_mean_size": 3.8}, "PBE0-D3(BJ) against r²SCAN+rVV10": {"on_each_member's_sign": {"agree": 2, "disagree": 0}, "on_each_pair's_order": {"agree": 1, "disagree": 0}, "mean_difference": -0.005, "mean_absolute_difference_as_percent_of_the_mean_size": 2.1, "mean_absolute_difference_in_changes_between_members_as_percent_of_their_mean_size": 11.5}}}, {"quantity": "the lowest energy of reaction, in eV", "methods_and_checks": ["Plane-wave PAW DFT in VASP 6.6.1, at Γ, in periodic amorphous cells with no surface, which a learned potential quenched or annealed and DFT relaxed. The learned potential PET-MAD searched the bonds, and r²SCAN+rVV10 repeated a few. The other methods are single points at its structures. A molecule H–Y splits across a bond M–X, to give M–Y and X–H. It reacts, with no second one to help it, and energies have no zero-point term. A top is a path's highest saddle, and its barrier counts from the lowest minimum found before it, inside the film. A lowest value is among the few bonds that DFT repeated, and a typical one is a mean over about three near the potential's median. Energies over the free gas include the strain of making room in a cell of fixed volume, which a surface would spare, and which can outweigh the bonds' own energies in a dense film or for a large molecule. At a metal, Y usually ends among several cations, of which M is only one and needn't be the nearest, so a film's different bonds can give much the same products. In a silicate X may have no second Si, so that the reaction there cuts no bridge between two Si. These reactions missed our thin check against measurements: the lowest energies of reaction were about 1.1 eV (530%) too low, the measured ones lay between our lowest and typical ones, and one of three orders was wrong. In small molecules all four functionals put such tops about 0.2 eV (15%) under CCSD(T)'s, so their agreement doesn't bound the error. A typical value is also unsure by about 0.2 eV (11 to 27%), from the choice of bonds. In films with a metal, a harder search moved values by up to 0.4 eV (about half their size), and a large molecule's typical ones by far more."], "members": [{"member": "B–O", "r²SCAN+rVV10": -0.87, "r²SCAN": -0.71, "rev-vdW-DF2": -0.82, "PBE0-D3(BJ)": -0.81}, {"member": "Si–O", "r²SCAN+rVV10": -0.83, "r²SCAN": -0.64, "rev-vdW-DF2": -0.63, "PBE0-D3(BJ)": -0.75}], "agreement": {"margin": 0.1, "all methods": {"on_each_member's_sign": {"agree": 2, "disagree": 0}, "on_each_pair's_order": {"agree": 0, "disagree": 0, "too_close_to_tell": 1}}, "r²SCAN against r²SCAN+rVV10": {"on_each_member's_sign": {"agree": 2, "disagree": 0}, "on_each_pair's_order": {"agree": 0, "disagree": 0, "too_close_to_tell": 1}, "mean_difference": 0.175, "mean_absolute_difference_as_percent_of_the_mean_size": 20.6, "mean_absolute_difference_in_changes_between_members_as_percent_of_their_mean_size": null}, "rev-vdW-DF2 against r²SCAN+rVV10": {"on_each_member's_sign": {"agree": 2, "disagree": 0}, "on_each_pair's_order": {"agree": 0, "disagree": 0, "too_close_to_tell": 1}, "mean_difference": 0.125, "mean_absolute_difference_as_percent_of_the_mean_size": 14.7, "mean_absolute_difference_in_changes_between_members_as_percent_of_their_mean_size": null}, "PBE0-D3(BJ) against r²SCAN+rVV10": {"on_each_member's_sign": {"agree": 2, "disagree": 0}, "on_each_pair's_order": {"agree": 0, "disagree": 0, "too_close_to_tell": 1}, "mean_difference": 0.07, "mean_absolute_difference_as_percent_of_the_mean_size": 8.2, "mean_absolute_difference_in_changes_between_members_as_percent_of_their_mean_size": null}}}, {"quantity": "a typical top over the free gas, in eV", "methods_and_checks": ["Plane-wave PAW DFT in VASP 6.6.1, at Γ, in periodic amorphous cells with no surface, which a learned potential quenched or annealed and DFT relaxed. The learned potential PET-MAD searched the bonds, and r²SCAN+rVV10 repeated a few. The other methods are single points at its structures. A molecule H–Y splits across a bond M–X, to give M–Y and X–H. It reacts, with no second one to help it, and energies have no zero-point term. A top is a path's highest saddle, and its barrier counts from the lowest minimum found before it, inside the film. A lowest value is among the few bonds that DFT repeated, and a typical one is a mean over about three near the potential's median. Energies over the free gas include the strain of making room in a cell of fixed volume, which a surface would spare, and which can outweigh the bonds' own energies in a dense film or for a large molecule. At a metal, Y usually ends among several cations, of which M is only one and needn't be the nearest, so a film's different bonds can give much the same products. In a silicate X may have no second Si, so that the reaction there cuts no bridge between two Si. These reactions missed our thin check against measurements: the lowest energies of reaction were about 1.1 eV (530%) too low, the measured ones lay between our lowest and typical ones, and one of three orders was wrong. In small molecules all four functionals put such tops about 0.2 eV (15%) under CCSD(T)'s, so their agreement doesn't bound the error. A typical value is also unsure by about 0.2 eV (11 to 27%), from the choice of bonds. In films with a metal, a harder search moved values by up to 0.4 eV (about half their size), and a large molecule's typical ones by far more."], "members": [{"member": "B–O", "note": "It's over 3 bonds.", "r²SCAN+rVV10": 0.67, "r²SCAN": 0.85, "rev-vdW-DF2": 0.72, "PBE0-D3(BJ)": 0.74}, {"member": "Si–O", "note": "It's over 3 bonds. A doubt at one of them: The path's stretches weren't all joined by saddles' own descents, so it may have a further hump.", "r²SCAN+rVV10": 1.25, "r²SCAN": 1.44, "rev-vdW-DF2": 1.28, "PBE0-D3(BJ)": 1.36}], "agreement": {"margin": 0.1, "all methods": {"on_each_member's_sign": {"agree": 2, "disagree": 0}, "on_each_pair's_order": {"agree": 1, "disagree": 0}}, "r²SCAN against r²SCAN+rVV10": {"on_each_member's_sign": {"agree": 2, "disagree": 0}, "on_each_pair's_order": {"agree": 1, "disagree": 0}, "mean_difference": 0.185, "mean_absolute_difference_as_percent_of_the_mean_size": 19.3, "mean_absolute_difference_in_changes_between_members_as_percent_of_their_mean_size": 1.7}, "rev-vdW-DF2 against r²SCAN+rVV10": {"on_each_member's_sign": {"agree": 2, "disagree": 0}, "on_each_pair's_order": {"agree": 1, "disagree": 0}, "mean_difference": 0.04, "mean_absolute_difference_as_percent_of_the_mean_size": 4.2, "mean_absolute_difference_in_changes_between_members_as_percent_of_their_mean_size": 3.4}, "PBE0-D3(BJ) against r²SCAN+rVV10": {"on_each_member's_sign": {"agree": 2, "disagree": 0}, "on_each_pair's_order": {"agree": 1, "disagree": 0}, "mean_difference": 0.09, "mean_absolute_difference_as_percent_of_the_mean_size": 9.4, "mean_absolute_difference_in_changes_between_members_as_percent_of_their_mean_size": 6.9}}}, {"quantity": "a typical barrier, in eV", "methods_and_checks": ["Plane-wave PAW DFT in VASP 6.6.1, at Γ, in periodic amorphous cells with no surface, which a learned potential quenched or annealed and DFT relaxed. The learned potential PET-MAD searched the bonds, and r²SCAN+rVV10 repeated a few. The other methods are single points at its structures. A molecule H–Y splits across a bond M–X, to give M–Y and X–H. It reacts, with no second one to help it, and energies have no zero-point term. A top is a path's highest saddle, and its barrier counts from the lowest minimum found before it, inside the film. A lowest value is among the few bonds that DFT repeated, and a typical one is a mean over about three near the potential's median. Energies over the free gas include the strain of making room in a cell of fixed volume, which a surface would spare, and which can outweigh the bonds' own energies in a dense film or for a large molecule. At a metal, Y usually ends among several cations, of which M is only one and needn't be the nearest, so a film's different bonds can give much the same products. In a silicate X may have no second Si, so that the reaction there cuts no bridge between two Si. These reactions missed our thin check against measurements: the lowest energies of reaction were about 1.1 eV (530%) too low, the measured ones lay between our lowest and typical ones, and one of three orders was wrong. In small molecules all four functionals put such tops about 0.2 eV (15%) under CCSD(T)'s, so their agreement doesn't bound the error. A typical value is also unsure by about 0.2 eV (11 to 27%), from the choice of bonds. In films with a metal, a harder search moved values by up to 0.4 eV (about half their size), and a large molecule's typical ones by far more."], "members": [{"member": "B–O", "note": "It's over 3 bonds.", "r²SCAN+rVV10": 1.19, "r²SCAN": 1.19, "rev-vdW-DF2": 1.18, "PBE0-D3(BJ)": 1.19}, {"member": "Si–O", "note": "It's over 3 bonds. A doubt at one of them: The path's stretches weren't all joined by saddles' own descents, so it may have a further hump.", "r²SCAN+rVV10": 1.64, "r²SCAN": 1.66, "rev-vdW-DF2": 1.55, "PBE0-D3(BJ)": 1.66}], "agreement": {"margin": 0.1, "all methods": {"on_each_member's_sign": {"agree": 2, "disagree": 0}, "on_each_pair's_order": {"agree": 1, "disagree": 0}}, "r²SCAN against r²SCAN+rVV10": {"on_each_member's_sign": {"agree": 2, "disagree": 0}, "on_each_pair's_order": {"agree": 1, "disagree": 0}, "mean_difference": 0.01, "mean_absolute_difference_as_percent_of_the_mean_size": 0.7, "mean_absolute_difference_in_changes_between_members_as_percent_of_their_mean_size": 4.4}, "rev-vdW-DF2 against r²SCAN+rVV10": {"on_each_member's_sign": {"agree": 2, "disagree": 0}, "on_each_pair's_order": {"agree": 1, "disagree": 0}, "mean_difference": -0.05, "mean_absolute_difference_as_percent_of_the_mean_size": 3.5, "mean_absolute_difference_in_changes_between_members_as_percent_of_their_mean_size": 17.8}, "PBE0-D3(BJ) against r²SCAN+rVV10": {"on_each_member's_sign": {"agree": 2, "disagree": 0}, "on_each_pair's_order": {"agree": 1, "disagree": 0}, "mean_difference": 0.01, "mean_absolute_difference_as_percent_of_the_mean_size": 0.7, "mean_absolute_difference_in_changes_between_members_as_percent_of_their_mean_size": 4.4}}}, {"quantity": "a typical energy of reaction, in eV", "methods_and_checks": ["Plane-wave PAW DFT in VASP 6.6.1, at Γ, in periodic amorphous cells with no surface, which a learned potential quenched or annealed and DFT relaxed. The learned potential PET-MAD searched the bonds, and r²SCAN+rVV10 repeated a few. The other methods are single points at its structures. A molecule H–Y splits across a bond M–X, to give M–Y and X–H. It reacts, with no second one to help it, and energies have no zero-point term. A top is a path's highest saddle, and its barrier counts from the lowest minimum found before it, inside the film. A lowest value is among the few bonds that DFT repeated, and a typical one is a mean over about three near the potential's median. Energies over the free gas include the strain of making room in a cell of fixed volume, which a surface would spare, and which can outweigh the bonds' own energies in a dense film or for a large molecule. At a metal, Y usually ends among several cations, of which M is only one and needn't be the nearest, so a film's different bonds can give much the same products. In a silicate X may have no second Si, so that the reaction there cuts no bridge between two Si. These reactions missed our thin check against measurements: the lowest energies of reaction were about 1.1 eV (530%) too low, the measured ones lay between our lowest and typical ones, and one of three orders was wrong. In small molecules all four functionals put such tops about 0.2 eV (15%) under CCSD(T)'s, so their agreement doesn't bound the error. A typical value is also unsure by about 0.2 eV (11 to 27%), from the choice of bonds. In films with a metal, a harder search moved values by up to 0.4 eV (about half their size), and a large molecule's typical ones by far more."], "members": [{"member": "B–O", "note": "It's over 3 bonds.", "r²SCAN+rVV10": -0.29, "r²SCAN": -0.11, "rev-vdW-DF2": -0.22, "PBE0-D3(BJ)": -0.19}, {"member": "Si–O", "note": "It's over 3 bonds.", "r²SCAN+rVV10": 0.3, "r²SCAN": 0.49, "rev-vdW-DF2": 0.39, "PBE0-D3(BJ)": 0.4}], "agreement": {"margin": 0.1, "all methods": {"on_each_member's_sign": {"agree": 2, "disagree": 0}, "on_each_pair's_order": {"agree": 1, "disagree": 0}}, "r²SCAN against r²SCAN+rVV10": {"on_each_member's_sign": {"agree": 2, "disagree": 0}, "on_each_pair's_order": {"agree": 1, "disagree": 0}, "mean_difference": 0.185, "mean_absolute_difference_as_percent_of_the_mean_size": 62.7, "mean_absolute_difference_in_changes_between_members_as_percent_of_their_mean_size": 1.7}, "rev-vdW-DF2 against r²SCAN+rVV10": {"on_each_member's_sign": {"agree": 2, "disagree": 0}, "on_each_pair's_order": {"agree": 1, "disagree": 0}, "mean_difference": 0.08, "mean_absolute_difference_as_percent_of_the_mean_size": 27.1, "mean_absolute_difference_in_changes_between_members_as_percent_of_their_mean_size": 3.4}, "PBE0-D3(BJ) against r²SCAN+rVV10": {"on_each_member's_sign": {"agree": 2, "disagree": 0}, "on_each_pair's_order": {"agree": 1, "disagree": 0}, "mean_difference": 0.1, "mean_absolute_difference_as_percent_of_the_mean_size": 33.9, "mean_absolute_difference_in_changes_between_members_as_percent_of_their_mean_size": 0.0}}}]}